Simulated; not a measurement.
{"formula": "Y2Rh2In3", "space_group": "C2/m", "property": "optical response and colour of a metal", "method": {"name": "r²SCAN", "program": "dft", "known_error": "In our tests on 21 metals, its reflectance near 633 nm missed the measured one by 4 percentage points in the median, but by 19 to 28 in copper, TiN and AuAl₂, and in an earlier test by 38 in VN."}, "notes": ["The spectrum is that of independent particles, without local fields or spin–orbit coupling. The free electrons' damping isn't calculated, but taken as 0.1 eV. The transitions between bands are smeared by 0.1 eV, and their lifetimes, which would smooth peaks and dips, are left out.", "A reflectance is a flat surface's at normal incidence, and the colour is that of its mirror reflection in daylight. They and ε are means over polarisations. The film is free-standing and has that mean ε, and the sunlight is AM1.5G. The sphere is far smaller than the wavelength, and a value for a range is a mean over photon energy. The dip is the lowest clear local minimum from 390 to 750 nm, and its place is only rough.", "The lowest plasmon is taken as the first energy at which ε₁ rises through zero with an ε₂ under 2, or under 5 if that zero is sharp. The strongest peak of energy loss can lie far higher. Over 8 eV ε₁ often grazes zero, so the plasmon can be many eV wide, and another zero could have counted. Its energy hasn't been tested against measurement."], "values": {"unscreened_plasma_energy_of_free_electrons_eV": 3.9, "least_unscreened_plasma_energy_over_polarisations_eV": 3.4, "polarisation_of_plasmon_and_onset": "in the direction in which the crystal conducts best", "lowest_plasmon_eV": 12.75, "interband_onset_eV": null, "reflectance_percent": {"450 nm": 50, "550 nm": 45, "633 nm": 46, "650 nm": 48}, "permittivity_at_633_nm": {"ε1": 0.96, "ε2": 13}, "dip_in_reflectance": {"wavelength_nm": 580, "reflectance_percent": 45}, "interband_ε2": {"0.5 eV": 54, "0.75 eV": 46, "1 eV": 35, "1.25 eV": 22, "1.5 eV": 17, "2 eV": 13, "3 eV": 13, "5 eV": 8.1}, "colour_CIELAB": {"L*": 73, "a*": 1, "b*": -4, "C*": 4}, "sunlight_absorbed_by_an_opaque_piece_percent": 44, "daylight_through_a_10_nm_film_percent": 30, "width_of_hyperbolic_range_eV": 0.0, "absorption_of_a_small_sphere_in_water_um2_per_um3": {"400 to 700 nm": 17, "700 to 1350 nm": 7.0}, "mean_interband_ε2_from_800_to_2500_nm": 34}, "structure": {"cell": {"a": 10.06, "b": 4.388, "c": 7.36, "beta": 111.71}, "sites": [["Y", "4i", 0.3524, 0, 0.2108], ["Rh", "4i", 0.3581, 0, 0.8064], ["In", "2a", 0, 0, 0], ["In", "4i", 0.1327, 0, 0.449]], "relaxed_in": "r²SCAN", "starting_structure": "a calculated one from the Alexandria database"}, "ground_state": {"method": "r²SCAN", "program": "dft", "energy_above_hull_meV_per_atom": 24, "magnetic_order": "none"}, "notes_on_the_results": {"notes": ["The free electrons' plasma energy is 3.90 eV (4.2 along c, 4.0 along b and 3.4 perpendicular to the bc plane). The plasmon is given for light polarised in the direction in which the crystal conducts best. That polarisation's ε₁ first rises through zero at 1.87 eV, but with an ε₂ of 13 that is too damped to count as a plasmon. The lowest zero that is sharp, or has little loss, is the plasmon at 12.75 eV.", "Up to 8 eV, the mean ε₂ of the transitions between bands has a local peak of 16 at 2.6 eV. For light polarised in the direction in which the crystal conducts best, the ε₂ of the transitions between bands is already over 1 at 0.3 eV, the lowest energy that is looked at, so no onset is given. A clear window, in which it stays under 1 just above the plasmon, is looked for only where the plasmon lies under 5 eV.", "At 633 nm, by axis, ε is −3.0 + 13i along b, 0.50 + 11i at 22° from c and 5.4 + 15i at 44° from a. Depending on the polarisation, the reflectance runs from 43 to 52%, a contrast of 9 points.", "The absorption of a small sphere of it in water has no strong, clear peak between 0.5 and 5 eV, but rises to 59 μm² per μm³ by 5 eV. The sphere's plasmon needs ε₁ near −3.5 and a small ε₂.", "From 2.44 eV to 3.95 eV, ε₁ is negative for one polarisation and positive for another, and that is the widest of several such stretches. But to count as hyperbolic it has to be larger in size than ε₂ in both, and no such range is 0.05 eV wide. Within that stretch it comes nearest at 2.69 eV, where ε is −3.3 + 18i at 53° from c and 3.0 + 17i at 31° from a."]}, "run_times": {"this_property": ["r²SCAN single point with independent-particle optics (7 atoms, 400 k-points, 200-point k-mesh for the optics, 113 bands, k·p interpolation between the k-points): 98 s on 4 vCPUs (AMD EPYC)."]}}